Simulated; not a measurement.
{"formula": "Ba8Sc", "space_group": "I4/mmm", "property": "magnetic moments under pressure", "method": {"name": "r²SCAN, from cells of slightly less and more volume with the shape and atoms relaxed, at 0 K", "program": "dft", "known_error": "In our tests of r²SCAN on three strongly magnetic metals, the net moment's fall with pressure was within 12% of the measured one in two of them, but three times too small in YFe₂, and in 29 crystals whose d ln m/d ln V was 1 or more, another meta-GGA found no magnetic order in half, and typically differed by a factor of two in the rest."}, "notes": ["The remaining notes are on the crystal's structure and ground state.", "A non-collinear magnetic order, of which none was calculated, may be lower.", "r²SCAN can give a metal moments that are too large, or that the real one lacks, and can choose the wrong order."], "caution": "Some of these results are doubtful; see the notes after them.", "values": {"log_moment_slope_with_log_volume": 0.73, "hydrostatic_bulk_modulus_GPa": 8.8}, "structure": {"cell": {"a": 14.971, "c": 4.782}, "sites": [["Ba", "8h", 0.3468, 0.3468, 0], ["Ba", "8i", 0.3295, 0, 0], ["Sc", "2a", 0, 0, 0]], "relaxed_in": "r²SCAN", "starting_structure": "a guess, made by putting other elements into a known structure and scaling its cell"}, "ground_state": {"method": "r²SCAN", "program": "dft", "energy_above_hull_meV_per_atom": 125, "magnetic_order": "antiferromagnetic", "kind_of_order_is_decided_in_this_method": false}, "notes_on_the_results": {"notes": ["With 2% less and more volume (steps of 0.02 in ln V), and the shape and atoms relaxed, in the same magnetic order, the pressure changes by +0.18 and −0.17 GPa, which is a bulk modulus of 8.8 GPa. Each 1% of volume changes a by 0.37% and c by 0.26%.", "The integral of the spin density's size, which is 0.66 μB per atom, changes by −1.53% when squeezed and by +1.38% when stretched, so d ln m/d ln V is 0.73.", "Its elastic constants didn't settle whether the structure is mechanically stable, and these results are for it with its symmetry kept.", "The remaining notes are on the crystal's structure and ground state.", "The crystal's relaxation moved far from the starting structure.", "Started from a learned potential's guess instead, DFT relaxes the crystal into another form, with space group C2/m and 59.85 Å³ per atom, which is 35 meV per atom lower, and which the energy above the hull doesn't count."]}, "run_times": {"this_property": ["r²SCAN relaxation in a fixed cell, 5 runs (18 atoms, 108 k-points, spin-polarised): from 46 s (1 step) to 2.5 min (2 steps) on 16 vCPUs, summing to 8.6 min."]}}